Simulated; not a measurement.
{"series": "Wet etching of Si(OH)₃–C≡CH, with 3 further water molecules", "what_changes": "the etchant", "about": "These values are gathered from the members' own records, and the series may have further members that aren't given here. A pair of members is compared in the methods that have both. The methods disagree on it if two put it in opposite orders, each by more than any stated margin, and it's otherwise too close to tell if one is within that margin. Signs are counted likewise. A percentage is null where the mean size is within the margin. Agreement between methods doesn't show that they're right.", "quantities": [{"quantity": "the free-energy barrier at 25 °C, in kJ/mol, as the largest rise from the separate reactants, their complex or an intermediate", "methods_and_checks": ["Each cluster is a free molecule, whose name gives the bond that breaks after a dash, or as atoms 1 and 2 of its SMILES, and one step's rate isn't a film's etch rate. The functionals' values are def2-TZVPD single points by PySCF 2.15.1, in SMD water unless another continuum is named, on B3LYP-D4's structures, which a learned potential proposed, and with B3LYP-D4's vibrations. Any CCSD(T) is Psi4 1.11's DLPNO, with MP2's correction to the basis limit and ωB97M-V's solvation. The separate reactants are the cluster alone, and the etchant with its waters, each at 1 mol/L but for water, which is pure. Every method's barrier is along the path whose top is the lowest found by ωB97M-V, though it may start from a minimum beside that path, and every method's highest free energy is on that same path, which needn't be the lowest by the other methods. These calculations missed their check against measurements. ωB97M-V's barriers are 13 kJ/mol (17%) off on average for molecules in water, and order 49 of 53 clearly different pairs rightly, but its differences are about as far off as the measured ones are large. Against films' etch rates it's 27 kJ/mol (30%) off for Si, Ge and their compounds, and 44 (54%) too low for metals' oxides. It orders only 24 of 35 clear pairs of films rightly, and wrongly makes nitride faster than silica in dilute HF, and Ge slower than Si in H₂O₂.", {"for": ["OH⁻", "H₃O⁺ (hydrolysis)"], "about": "Water's own path also runs in such a bath, so a barrier above water's doesn't mean that this etchant slows the step."}, {"for": ["H₃O⁺ (hydrolysis)"], "about": "H₃O⁺ has to stay beside the bond, and one of its own few waters attacks, so its barrier is probably higher than in a bath. "}], "members": [{"member": "water", "note": "Associative.", "ωB97M-V": 102.0, "PBE0-D3(BJ)": 102.4, "r²SCAN-D4": 98.5, "LC-ωPBE-D3(BJ)": 110.2, "CCSD(T)": 117.9, "ωB97M-V in C-PCM": 115.9}, {"member": "OH⁻", "note": "Associative.", "ωB97M-V": 55.1, "PBE0-D3(BJ)": 64.0, "r²SCAN-D4": 60.8, "LC-ωPBE-D3(BJ)": 57.9, "CCSD(T)": 59.5, "ωB97M-V in C-PCM": 54.8}, {"member": "H₃O⁺ (hydrolysis)", "note": "Associative.", "PBE0-D3(BJ)": 143.5, "r²SCAN-D4": 127.8, "LC-ωPBE-D3(BJ)": 155.7, "CCSD(T)": 161.9, "ωB97M-V in C-PCM": 155.5}, {"member": "HF", "note": "Associative.", "ωB97M-V": 80.7, "PBE0-D3(BJ)": 82.6, "r²SCAN-D4": 75.2, "LC-ωPBE-D3(BJ)": 92.7, "CCSD(T)": 91.7, "ωB97M-V in C-PCM": 94.6}, {"member": "F⁻", "note": "Associative. Its record lists a doubt.", "ωB97M-V": 47.2, "PBE0-D3(BJ)": 53.3, "r²SCAN-D4": 47.1, "LC-ωPBE-D3(BJ)": 64.2, "CCSD(T)": 53.5, "ωB97M-V in C-PCM": 45.0}, {"member": "HF₂⁻", "note": "Associative. Its record lists a doubt.", "ωB97M-V": 63.9, "PBE0-D3(BJ)": 66.5, "r²SCAN-D4": 58.1, "LC-ωPBE-D3(BJ)": 80.1, "CCSD(T)": 73.3, "ωB97M-V in C-PCM": 62.5}]}, {"quantity": "the path's highest free energy above the separate reactants at 25 °C, in kJ/mol", "methods_and_checks": ["Each cluster is a free molecule, whose name gives the bond that breaks after a dash, or as atoms 1 and 2 of its SMILES, and one step's rate isn't a film's etch rate. The functionals' values are def2-TZVPD single points by PySCF 2.15.1, in SMD water unless another continuum is named, on B3LYP-D4's structures, which a learned potential proposed, and with B3LYP-D4's vibrations. Any CCSD(T) is Psi4 1.11's DLPNO, with MP2's correction to the basis limit and ωB97M-V's solvation. The separate reactants are the cluster alone, and the etchant with its waters, each at 1 mol/L but for water, which is pure. Every method's barrier is along the path whose top is the lowest found by ωB97M-V, though it may start from a minimum beside that path, and every method's highest free energy is on that same path, which needn't be the lowest by the other methods. These calculations missed their check against measurements. ωB97M-V's barriers are 13 kJ/mol (17%) off on average for molecules in water, and order 49 of 53 clearly different pairs rightly, but its differences are about as far off as the measured ones are large. Against films' etch rates it's 27 kJ/mol (30%) off for Si, Ge and their compounds, and 44 (54%) too low for metals' oxides. It orders only 24 of 35 clear pairs of films rightly, and wrongly makes nitride faster than silica in dilute HF, and Ge slower than Si in H₂O₂.", {"for": ["OH⁻", "H₃O⁺ (hydrolysis)"], "about": "Water's own path also runs in such a bath, so a barrier above water's doesn't mean that this etchant slows the step."}, {"for": ["H₃O⁺ (hydrolysis)"], "about": "H₃O⁺ has to stay beside the bond, and one of its own few waters attacks, so its barrier is probably higher than in a bath. "}], "members": [{"member": "water", "ωB97M-V": 102.0, "PBE0-D3(BJ)": 102.4, "r²SCAN-D4": 98.5, "LC-ωPBE-D3(BJ)": 110.2, "CCSD(T)": 117.9, "ωB97M-V in C-PCM": 115.9}, {"member": "OH⁻", "ωB97M-V": 34.1, "PBE0-D3(BJ)": 40.1, "r²SCAN-D4": 34.1, "LC-ωPBE-D3(BJ)": 41.9, "CCSD(T)": 37.5, "ωB97M-V in C-PCM": 27.9}, {"member": "H₃O⁺ (hydrolysis)", "PBE0-D3(BJ)": 143.5, "r²SCAN-D4": 127.8, "LC-ωPBE-D3(BJ)": 155.7, "CCSD(T)": 161.9, "ωB97M-V in C-PCM": 155.5}, {"member": "HF", "ωB97M-V": 80.7, "PBE0-D3(BJ)": 82.6, "r²SCAN-D4": 75.2, "LC-ωPBE-D3(BJ)": 92.7, "CCSD(T)": 91.7, "ωB97M-V in C-PCM": 94.6}, {"member": "F⁻", "ωB97M-V": 47.2, "PBE0-D3(BJ)": 53.3, "r²SCAN-D4": 47.1, "LC-ωPBE-D3(BJ)": 64.2, "CCSD(T)": 53.5, "ωB97M-V in C-PCM": 45.0}, {"member": "HF₂⁻", "ωB97M-V": 63.9, "PBE0-D3(BJ)": 66.5, "r²SCAN-D4": 58.1, "LC-ωPBE-D3(BJ)": 80.1, "CCSD(T)": 73.3, "ωB97M-V in C-PCM": 62.5}]}, {"quantity": "the free energy of the whole reaction with the neutral reagent, between separate molecules with no explicit water at 25 °C, in kJ/mol", "methods_and_checks": ["Each cluster is a free molecule, whose name gives the bond that breaks after a dash, or as atoms 1 and 2 of its SMILES, and one step's rate isn't a film's etch rate. The functionals' values are def2-TZVPD single points by PySCF 2.15.1, in SMD water unless another continuum is named, on B3LYP-D4's structures, which a learned potential proposed, and with B3LYP-D4's vibrations. Any CCSD(T) is Psi4 1.11's DLPNO, with MP2's correction to the basis limit and ωB97M-V's solvation. The separate reactants are the cluster alone, and the etchant with its waters, each at 1 mol/L but for water, which is pure.", "Against eight measured equilibria, ωB97M-V's net reactions are 28 kJ/mol (109%) too favourable for the four in which HF replaces a borate's OH, and 6 (47%) off on average for the rest.", {"for": ["HF"], "about": "Against the NBS tables (Wagman et al., J. Phys. Chem. Ref. Data 11, Suppl. 2, 1982), ωB97M-V in SMD hydrates a lone HF 14 kJ/mol (43%) too weakly, and a water 4 kJ/mol (16%) too strongly, which by itself makes the side with HF too high."}], "members": [{"member": "water", "ωB97M-V": -68.8, "PBE0-D3(BJ)": -60.9, "r²SCAN-D4": -66.5, "LC-ωPBE-D3(BJ)": -66.7, "CCSD(T)": -66.9, "ωB97M-V in C-PCM": -72.9}, {"member": "HF", "ωB97M-V": -103.0, "PBE0-D3(BJ)": -93.7, "r²SCAN-D4": -102.7, "LC-ωPBE-D3(BJ)": -99.8, "CCSD(T)": -102.0, "ωB97M-V in C-PCM": -104.7}], "agreement": {"margin": 4.0, "all methods": {"on_each_member's_sign": {"agree": 2, "disagree": 0}, "on_each_pair's_order": {"agree": 1, "disagree": 0}}, "PBE0-D3(BJ) against ωB97M-V": {"on_each_member's_sign": {"agree": 2, "disagree": 0}, "on_each_pair's_order": {"agree": 1, "disagree": 0}, "mean_difference": 8.6, "mean_absolute_difference_as_percent_of_the_mean_size": 10.0, "mean_absolute_difference_in_changes_between_members_as_percent_of_their_mean_size": 4.1}, "r²SCAN-D4 against ωB97M-V": {"on_each_member's_sign": {"agree": 2, "disagree": 0}, "on_each_pair's_order": {"agree": 1, "disagree": 0}, "mean_difference": 1.3, "mean_absolute_difference_as_percent_of_the_mean_size": 1.5, "mean_absolute_difference_in_changes_between_members_as_percent_of_their_mean_size": 5.8}, "LC-ωPBE-D3(BJ) against ωB97M-V": {"on_each_member's_sign": {"agree": 2, "disagree": 0}, "on_each_pair's_order": {"agree": 1, "disagree": 0}, "mean_difference": 2.65, "mean_absolute_difference_as_percent_of_the_mean_size": 3.1, "mean_absolute_difference_in_changes_between_members_as_percent_of_their_mean_size": 3.2}, "CCSD(T) against ωB97M-V": {"on_each_member's_sign": {"agree": 2, "disagree": 0}, "on_each_pair's_order": {"agree": 1, "disagree": 0}, "mean_difference": 1.45, "mean_absolute_difference_as_percent_of_the_mean_size": 1.7, "mean_absolute_difference_in_changes_between_members_as_percent_of_their_mean_size": 2.6}, "ωB97M-V in C-PCM against ωB97M-V": {"on_each_member's_sign": {"agree": 2, "disagree": 0}, "on_each_pair's_order": {"agree": 1, "disagree": 0}, "mean_difference": -2.9, "mean_absolute_difference_as_percent_of_the_mean_size": 3.4, "mean_absolute_difference_in_changes_between_members_as_percent_of_their_mean_size": 7.0}}}]}